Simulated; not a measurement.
{"formula": "ZnV2O4", "space_group": "P1", "property": "a calculation that gave no result", "of": {"calculation": "an absorption spectrum", "settings": {"gap": "HSE06", "wavelength": 589, "thickness": 500}}, "method": {"name": "an absorption spectrum, for the crystal as relaxed in r²SCAN+U (U = 1 eV on V)", "program": "dft"}, "notes": ["The remaining notes are on the crystal's structure and ground state.", "In our tests on oxides, the gap in r²SCAN with a U missed measured ones by 0.5 eV on average, and was about as often too wide as too narrow.", "r²SCAN+U can choose the wrong magnetic order, or give one to a crystal that really has none.", "With a U, an order of the d orbitals can distort a crystal far more than it really does."], "caution": "The crystal's structure or ground state is in some doubt; see the notes after the results.", "structure": {"cell": {"a": 5.942, "b": 5.944, "c": 14.647, "alpha": 89.84, "beta": 89.7, "gamma": 60.16}, "sites": [["Zn", "1a", 0, 0, 0], ["Zn", "1a", 0.0006, 0.0002, 0.2462], ["Zn", "1a", 0.0125, 0.9934, 0.6232], ["Zn", "1a", 0.3433, 0.3286, 0.5808], ["Zn", "1a", 0.6695, 0.6646, 0.2886], ["Zn", "1a", 0.6709, 0.6652, 0.9171], ["V", "1a", 0.175, 0.6614, 0.7917], ["V", "1a", 0.1756, 0.1628, 0.7919], ["V", "1a", 0.3334, 0.3351, 0.9581], ["V", "1a", 0.338, 0.8296, 0.458], ["V", "1a", 0.3387, 0.3289, 0.3338], ["V", "1a", 0.4988, 0.5001, 0.1235], ["V", "1a", 0.4996, 0.9963, 0.1242], ["V", "1a", 0.6715, 0.1642, 0.7918], ["V", "1a", 0.6764, 0.6598, 0.6666], ["V", "1a", 0.8428, 0.3243, 0.4576], ["V", "1a", 0.8432, 0.8306, 0.4572], ["V", "1a", 0.9964, 0.4994, 0.1247], ["O", "1a", 0.0018, 0.0053, 0.8641], ["O", "1a", 0.0041, 0.9918, 0.3815], ["O", "1a", 0.0318, 0.4917, 0.8716], ["O", "1a", 0.166, 0.153, 0.5314], ["O", "1a", 0.1704, 0.6835, 0.5354], ["O", "1a", 0.1722, 0.6378, 0.0416], ["O", "1a", 0.1784, 0.179, 0.0465], ["O", "1a", 0.331, 0.828, 0.7133], ["O", "1a", 0.3364, 0.3365, 0.2029], ["O", "1a", 0.3446, 0.3207, 0.7171], ["O", "1a", 0.3572, 0.819, 0.199], ["O", "1a", 0.4836, 0.0272, 0.873], ["O", "1a", 0.4964, 0.4827, 0.8676], ["O", "1a", 0.5101, 0.979, 0.378], ["O", "1a", 0.5152, 0.5004, 0.3818], ["O", "1a", 0.6351, 0.1802, 0.0434], ["O", "1a", 0.6611, 0.6602, 0.049], ["O", "1a", 0.6791, 0.6636, 0.5356], ["O", "1a", 0.7002, 0.1473, 0.5336], ["O", "1a", 0.8234, 0.8252, 0.1967], ["O", "1a", 0.8264, 0.3548, 0.2012], ["O", "1a", 0.8474, 0.8354, 0.7157], ["O", "1a", 0.8572, 0.3102, 0.7119], ["O", "1a", 0.9891, 0.5059, 0.3805]], "relaxed_in": "r²SCAN+U (U = 1 eV on V)", "starting_structure": "a calculated one from the Materials Project"}, "ground_state": {"method": "r²SCAN+U", "program": "dft", "energy_above_hull_meV_per_atom": 49, "magnetic_order": "ferrimagnetic", "kind_of_order_is_decided_in_this_method": false}, "notes_on_the_results": {"notes": ["It stopped with an error.", "The remaining notes are on the crystal's structure and ground state.", "The crystal's relaxation began in space group P3m1 with 42 atoms in the primitive cell, and didn't keep that symmetry.", "The crystal lies 49 meV per atom above another structure of this formula, one from the Materials Project in space group I4_1/a.", "The magnetic order is undecided, since the lowest states are too close to rank with confidence."]}, "run_times": {"this_calculation": ["HSE06 single point with band energies (42 atoms, 24 k-points, bands at 4 k-points, spin-polarised): 4.7 min on 32 vCPUs (AMD EPYC).", "The DFT code, check of an input that wasn't run, unfinished: 1 s on 16 vCPUs (AMD EPYC).", "Together these used 2.5 vCPU-hours."]}}